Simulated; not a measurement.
{"material": "amorphous Si₄₈B₁₈Zn₁₈K₁₆ oxide", "nominal_atomic_percent": {"B": 7.23, "K": 6.43, "O": 59.84, "Si": 19.28, "Zn": 7.23}, "how_its_cells_were_made": "The learned potential PET-MAD-S 1.6 cooled 6 melts of about 100 atoms (starting temperature 4100 to 4400 K) at 110 to 120 K/ps, with its pressure corrected to DFT's, to 45% of their starting temperature, and then to 300 K in a few ps. VASP, in r²SCAN+rVV10 without spin, then relaxed each glass's atoms and volume at 0 K. Springs kept the hot anions from pairing. So fast a quench leaves more disorder than a real glass has, and the composition may really crystallise or unmix.", "cell": "Number 4 of 6. One cell's values scatter about the glass's.", "atoms_in_the_cell": {"B": 7, "K": 5, "O": 59, "Si": 19, "Zn": 8}, "structure": {"method": "A learned potential's quench, last relaxed in r²SCAN+rVV10 by our DFT code.", "cubic_cell_side_angstrom": 11.315, "positions_angstrom": {"B": [[0.68, 10.77, 2.13], [4.83, 7.92, 1.14], [9.36, 1.59, 5.36], [4.47, 4.65, 7.95], [4.91, 8.6, 8.08], [2.31, 11.28, 6.64], [0.72, 6.84, 8.13]], "K": [[7.17, 10.89, 10.55], [10.44, 2.76, 2.65], [10.15, 9.7, 7.05], [0.22, 0.57, 10.55], [0.88, 7.44, 0.87]], "O": [[9.22, 0.34, 8.94], [4.99, 9.75, 5.71], [8.84, 1.26, 4.2], [1.74, 5.84, 5.81], [8.69, 1.62, 6.6], [11.22, 3.34, 11.21], [3.75, 4.54, 6.77], [2.72, 10.03, 9.56], [11.04, 5.52, 4.13], [5.8, 4.37, 7.8], [3.48, 8.17, 4.46], [1.04, 8.17, 8.44], [1.9, 11.19, 1.57], [9.03, 7.95, 8.92], [1.52, 5.8, 8.56], [10.73, 2.03, 5.43], [7.68, 7.3, 1.13], [5.71, 8.91, 1.43], [10.87, 0.13, 1.95], [3.78, 10.51, 3.38], [1.9, 6.54, 3.22], [5.8, 7.68, 7.71], [10.8, 2.32, 8.06], [0.78, 9.52, 2.76], [2.63, 3.9, 4.38], [2.32, 2.49, 10.77], [0.49, 7.98, 4.92], [3.36, 0.14, 7.48], [1.13, 0.64, 6.89], [7.36, 5.35, 10.77], [1.62, 3.54, 1.88], [9.97, 5.33, 1.76], [4.53, 6.06, 3.36], [3.57, 8.27, 7.81], [3.94, 5.02, 9.16], [10.87, 6.58, 7.52], [8.36, 5.69, 7.81], [5.88, 3.89, 4.25], [2.83, 1.61, 3.26], [2.83, 7.36, 10.15], [1.47, 3.27, 6.65], [8.14, 9.97, 1.79], [4.68, 0.76, 9.7], [4.44, 0.68, 1.33], [5.2, 6.84, 0.36], [8.43, 8.01, 5.84], [8.58, 2.98, 9.03], [7.09, 8.2, 3.54], [10.27, 7.71, 2.86], [3.57, 7.9, 1.73], [2.01, 5.08, 11.08], [10.06, 9.95, 4.44], [8.51, 6.02, 3.93], [10.16, 5.65, 9.82], [5.19, 9.78, 8.7], [4.18, 3.73, 2.25], [6.39, 6.45, 5.34], [6.42, 5.04, 1.87], [2.37, 10.43, 5.58]], "Si": [[7.25, 8.69, 2.0], [2.39, 4.35, 5.91], [2.53, 8.5, 9.02], [0.95, 6.47, 4.56], [1.46, 3.57, 0.24], [2.63, 5.76, 9.76], [9.17, 1.7, 8.17], [11.0, 8.87, 3.8], [5.31, 4.65, 2.99], [3.39, 7.17, 3.17], [4.0, 10.93, 8.87], [6.63, 6.1, 0.67], [3.68, 9.81, 4.81], [9.89, 6.13, 3.12], [0.4, 2.07, 6.71], [9.56, 6.49, 8.53], [2.82, 3.19, 2.94], [7.69, 7.2, 4.69], [3.28, 0.32, 2.35]], "Zn": [[6.12, 4.61, 5.91], [9.19, 5.63, 0.13], [9.2, 11.03, 3.08], [7.66, 7.71, 7.56], [5.31, 7.92, 5.71], [7.35, 4.5, 8.96], [3.86, 1.57, 11.16], [10.38, 3.71, 9.57]]}}, "density": {"method": "The volume that VASP's r²SCAN+rVV10 gave after the learned potential's quench.", "known_error": "It was 4% from the measured density (root mean square) in 45 oxide glasses and dense films.", "g_per_cm3": 2.6}, "thermal_conductivity": {"method": "Calculated by the harmonic theory of Allen and Feldman, in r²SCAN+rVV10 without spin, by our plane-wave PAW DFT code. That relaxed the cell's atoms again at its volume, to 0.003 eV/Å, and found its force constants by perturbation theory, at 500 eV and Γ. They were interpolated to 4×4×4 wavevectors, with the long-ranged forces of the Born charges. A mode's diffusivity sums its couplings to the others by the heat flux, and we gave that sum's delta function a Gaussian's standard deviation of 1.4 meV, which is four spacings of the lower half of the modes. The modes have Bose–Einstein statistics, and the structure is frozen at every temperature. Anharmonicity, the long free paths of sound waves, any electrons' heat and a film's interfaces are left out.", "known_error": "It usually reads low, and it failed its check on films. For about 55 bulk oxide glasses at room temperature, it gave a median 0.8 of the measured value, and 0.65 to 1.1 for eight in ten. About a quarter of those were measured as diffusivities, which we multiplied by our own heat capacities. For 19 oxide and nitride films the median was 0.8 too, but that range was 0.5 to 1.6, and it predicted the changes between one laboratory's films no better than assuming none. In–Zn and In–Ga–Zn oxides read 0.45 to 0.75, and no oxide of Hf or Zr could be checked. Other temperatures are nearly unchecked, and the cold values can be much lower still, as Si₃N₄'s was at 100 K.", "at_300_k_w_per_m_k": 0.474, "along_x_y_and_z_at_300_k_w_per_m_k": [0.504, 0.486, 0.432], "by_temperature_w_per_m_k": {"100 K": 0.283, "150 K": 0.358, "200 K": 0.409, "250 K": 0.446, "300 K": 0.474, "400 K": 0.513, "500 K": 0.539, "600 K": 0.556}}, "dielectric_response": {"method": "Perturbation theory in r²SCAN+rVV10 by our DFT code, on a shifted 2×2×2 mesh, with the ions' part from the harmonic modes at Γ. One soft mode can dominate that part in a cell.", "known_error": "These weren't themselves checked against measurements. In 356 oxide cells both constants were a median 2% above those of a method in VASP, whose static constant erred by about 25% against measured oxides. That one was 1.6 to 1.8 times too high for five of nine films with much La or Zr, and only 0.4 to 0.6 of the four highest measured constants, those of Nb₂O₅, SrTa₂O₆, LaLuO₃ and a bismuth borate.", "electronic_dielectric_constant": 2.3, "static_dielectric_constant": 5.62, "mean_born_charges_e": {"B": 2.11, "K": 1.19, "O": -1.59, "Si": 3.06, "Zn": 1.89}}, "run_times": ["r²SCAN+rVV10 relaxation, perturbation theory with a field and Allen–Feldman sums in our DFT code (98 atoms): 711 s on 16 vCPUs (AMD EPYC)."]}